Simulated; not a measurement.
{"formula": "LiAgCu2Br4", "space_group": "I-42m", "property": "Bader charges", "method": {"name": "r²SCAN+rVV10, with Bader's analysis of the density", "program": "our DFT code", "known_error": "In our tests on over 100 crystals, our DFT code's and VASP's mean charges of an element differed by 0.01 e in the median, and by about 0.3 e at most, in perchlorates, where our DFT code's match a calculation with all the electrons."}, "notes": ["A Bader charge is not an oxidation state: in a salt it's usually smaller, and in an alloy it also counts how the atoms share the space.", "Our own script averages the atoms' charges, and gives any maximum of the density on a bond between two like atoms of a non-metal or metalloid to those atoms.", "The remaining notes are on the crystal's structure and ground state.", "r²SCAN binds monovalent Cu in halides too weakly against divalent Cu and the metal, by 0.3 to 0.5 eV for each Cu atom in our tests against measurement. So it makes the real CuCl, CuBr and CuI unstable, and halides with less Cu too stable.", "r²SCAN+rVV10 puts Cu's and Ag's filled d levels too high, so such a compound's gap is typically 1 to 2 eV too narrow, and can close."], "values": {"mean_charges_e": {"Li": 0.89, "Ag": 0.47, "Cu": 0.54, "Br": -0.61}, "mean_basin_volumes_Å3": {"Li": 3.8, "Ag": 24.0, "Cu": 15.8, "Br": 33.8}}, "structure": {"cell": {"a": 5.769, "c": 11.7}, "sites": [["Li", "2a", 0, 0, 0], ["Ag", "2b", 0, 0, 0.5], ["Cu", "4d", 0, 0.5, 0.25], ["Br", "8i", 0.2359, 0.2359, 0.1353]], "relaxed_in": "r²SCAN+rVV10", "starting_structure": "a calculated one from the Alexandria database"}, "ground_state": {"method": "r²SCAN+rVV10", "program": "our DFT code", "energy_above_hull_meV_per_atom": 57, "magnetic_order": "none"}, "run_times": {"this_property": ["Our DFT code, r²SCAN+rVV10 single point with Bader charges (8 atoms, 200 k-points): 31 s on 4 vCPUs (Intel Xeon)."]}}